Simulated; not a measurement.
{"step": "Al(dmap)Cl* → AlCl* + dmap*", "abbreviations": {"dmap": "1-dimethylamino-2-propoxide, C5H12NO"}, "face": "θ-CuAl₂(101)", "about": "Part of a network of reactions for the thermal atomic layer deposition of CuAl2 on itself. The slab was cut from the crystal at rev-vdW-DF2's lattice (a = 6.044, c = 4.870 Å), and is 6.3 Å thick, with its lowest 42% of atoms held and Al and Cu outermost. In rev-vdW-DF2 its surface energy is 20% above that of the lowest face that was tried, (001), at chemical potentials midway between those of the film's equilibria with its two neighbouring solids. In rev-vdW-DF2's tests of this slab with Cl, CO and an adatom, a finer k-mesh than the energies' moved an energy of adsorption by up to 0.03 eV (2.5%), a wider cell (where the site was the same) by 0.01 eV (1.1%), and more held layers by 0.11 eV (10.4%), where the percentages are of those energies' mean size. By rev-vdW-DF2's static energies this ending would take up more Al even at the film's Al-poor limit, so a lone fragment here binds to a face that would probably be partly covered. The film is taken to be this form of the crystal, though it may grow in another, or be amorphous.", "method": "Plane-wave PAW DFT in our DFT code. rev-vdW-DF2 made the structures and vibrations, from starts that learned potentials proposed, and r²SCAN+rVV10, optB88-vdW and RPBE are single points on those structures. optB88-vdW is close kin to rev-vdW-DF2, so their agreement shows little, and RPBE has no dispersion, so it binds large fragments too weakly. A star marks what is adsorbed. Each fragment is alone in its cell on a clean face, where a film that grows is crowded and rough. Energies are electronic, with no zero-point energy unless they say so. The slab is Al48Cu24, with its lowest 30 atoms held, in a cell of 1.41 nm² by 25 Å, with a dipole correction. Its k-mesh is 2×2 shifted for structures and 3×3 shifted for energies, which are extrapolated from a Gaussian smearing of 0.2 eV. Each energy had a search for lower electronic states. rev-vdW-DF2's also tested for a magnet, and the other methods have spin only where it found one. Wavenumbers are with the slab held still, so by the reduced mass the stretch of a bond to one of its atoms is too low, by up to about half where that atom is much the lighter. Reactants and products are each at their lowest found, and apart, from runs that aren't among those timed here. Atoms count as bonded within 1.22 times the sum of their covalent radii plus 0.1 Å, and hollows of different stacking aren't told apart.", "search": "The learned potential PET-MAD began 32 scans, and refined the lowest, which it also tried at 24 other places. Another learned potential climbed from 32 copies of the lowest tops. DFT tried 3 of the lowest paths, and a lower one may exist. Moves between sites and conformers are taken to be faster than the step. One calculator jumped between all these structures, which is the likely cause of any warning on its trajectory's energy.", "known_errors": ["Against 15 barriers of small molecules on Ru, Rh, Ir and NiAl, derived from measurements (three are those of functionals that match molecular beams, one of them RPBE), the mean absolute error was 0.41 eV (46% of the mean size) in rev-vdW-DF2, 0.50 (55%) in r²SCAN+rVV10, 0.35 (39%) in optB88-vdW and 0.16 (18%) in RPBE. On average rev-vdW-DF2 put the 7 from the gas 0.56 eV (77%) too low, the 5 splittings on the surface 0.29 eV (31%) too low and the 3 recombinations 0.28 eV (22%) too high. In rev-vdW-DF2, 29 differences between them of over 0.2 eV (0.87 on average) were 58% off, and 86% had the right sign. So rev-vdW-DF2 missed our pass mark (0.2 eV and 25%, with differences under 50% off and 85% right in sign). RPBE met it. Trends between faces are barely tested. No measured case had a halogen, a precursor or a large ligand, or was on Mo or a silicide.", "In all 26 whole reactions that were checked against tabulated enthalpies (of metal halides, carbonyls and RuO₄), all four methods put the way from the gaseous precursor to the film too far uphill, by a mean 1.6 to 1.9 eV a molecule (47% to 57% of the mean size). Their spread doesn't show this error, and how it's shared among the steps is unknown.", "A random 162 steps were searched again on PET-MAD alone, about three times as hard and from another seed. In rev-vdW-DF2 its top was over 0.1 eV lower (about 14% of a typical barrier) in 24, and that much higher in 11. Only 10 of the lower ones were converged saddles that lead to the products, and those were at most 0.5 eV lower.", "As a test of the program alone, VASP made r²SCAN+rVV10 single points on the same structures for 1099 steps of smaller fragments without spin. Its barriers differed from our DFT code's by a mean 0.004 eV (0.6% of their mean size), and by at most 0.03."], "outcome": "The top is a saddle that was converged on DFT's forces, with a negative curvature along its mode. DFT relaxations from its two sides gave the structures before and after it. Those could stop at 0.05 eV/Å, so either may be a shelf and no true minimum.", "top_above_the_reactants_eV": {"rev-vdW-DF2": 1.34, "r²SCAN+rVV10": 1.54, "optB88-vdW": 1.39, "RPBE": 1.08, "range": "0.46 eV, 34% of their mean size (0.20 eV without RPBE)"}, "reaction_energy_eV": {"rev-vdW-DF2": 0.62, "r²SCAN+rVV10": 0.82, "optB88-vdW": 0.66, "RPBE": 0.64, "range": "0.20 eV, 29% of their mean size (0.20 eV without RPBE)", "signs": "agree"}, "rates": {"about": "By transition-state theory, at kT/h over the highest in free energy of the top and the two sides, with no tunnelling, diffusion or count of equivalent paths. Where two fragments meet, a constant is per site, and is to be multiplied by both coverages. The adsorbate's atoms vibrate harmonically on a rigid slab, with imaginary modes and those under 50 cm⁻¹ raised to that, which understates the entropy of what is loosely bound.", "°C": [200, 300, 400], "forward": {"rev-vdW-DF2_zero_point_change_to_the_top_eV": -0.07, "rev-vdW-DF2_prefactor_over_the_top_at_300_°C_per_s": "2.1e+13", "log10_rate_constant_per_s": {"rev-vdW-DF2": [-0.3, 2.1, 3.9], "r²SCAN+rVV10": [-2.4, 0.4, 2.3], "optB88-vdW": [-0.8, 1.7, 3.5], "RPBE": [2.5, 4.5, 5.8], "range": [4.9, 4.1, 3.5], "range_without_RPBE": [2.1, 1.7, 1.6]}}, "backward": {"rev-vdW-DF2_zero_point_change_to_the_top_eV": -0.03, "rev-vdW-DF2_prefactor_over_the_top_at_300_°C_per_s": "7.1e+12", "log10_rate_constant_per_s": {"rev-vdW-DF2": [5.4, 6.7, 7.7], "r²SCAN+rVV10": [5.4, 6.8, 7.7], "optB88-vdW": [5.4, 6.7, 7.6], "RPBE": [8.5, 9.3, 9.8], "range": [3.1, 2.6, 2.2], "range_without_RPBE": [0.0, 0.1, 0.1]}}}, "in_rev-vdW-DF2": {"apart": {"Al(dmap)Cl*": "Al to 1 Al and 1 Cu; O to 1 Al", "AlCl*": "Al to 5 Al and 1 Cu", "dmap*": "O to 2 Al; N to 1 Al"}, "along_the_path": {"before": {"eV_against_the_top_on_the_structures_mesh": -0.38, "parting_Al1–N12_Å": 2.1, "bonded": "Al to 2 Al and 1 Cu; O to 1 Al"}, "top": {"eV_against_the_top_on_the_structures_mesh": 0.0, "parting_Al1–N12_Å": 3.28, "bonded": "Al to 4 Al and 1 Cu; O to 1 Al and 1 Cu"}, "after": {"eV_against_the_top_on_the_structures_mesh": -0.58, "parting_Al1–N12_Å": 4.69, "bonded": "Al to 5 Al and 1 Cu; O to 1 Al and 1 Cu; N to 1 Al"}}, "at_the_top": {"bonds_to_the_slab_Å": {"Al1–Cu(s)": [2.47], "Al1–Al(s)": [2.77, 2.83, 3.07, 3.13], "O8–Al(s)": [1.78], "O8–Cu(s)": [2.15]}, "own_bonds_Å": {"C2–C6": 1.52, "C6–O8": 1.45, "C6–C9": 1.54, "C9–N12": 1.47, "N12–C13": 1.46, "N12–C17": 1.46, "Al1–Cl21": 2.17}, "bader_charge_e": -0.56, "bader_charges_e": {"Al1": 1.06, "C2": 0.03, "C6": 0.46, "O8": -1.31, "C9": 0.32, "N12": -0.96, "C13": 0.32, "C17": 0.32, "Cl21": -0.82}, "work_function_eV": {"clean": 4.6, "with_it": 4.29}, "d_band_centre_of_the_bonded_atoms_when_clean_eV": -3.3, "largest_move_of_a_slab_atom_Å": 0.51, "wavenumbers_cm-1": "24i 39 47 63 72 84 107 115 126 136 163 183 230 248 273 281 289 368 375 414 449 453 514 597 837 858 907 918 1015 1027 1031 1081 1086 1109 1150 1169 1239 1256 1295 1324 1352 1361 1388 1412 1428 1430 1434 1438 1443 1453 1455 2808 2834 2847 2856 2935 2945 2972 2983 3006 3016 3033 3045", "structure_Å": "Al1 0.00 0.00 1.21; C2 4.16 -3.77 3.08; H3 5.20 -3.59 3.38; H4 4.13 -4.67 2.44; H5 3.56 -3.97 3.98; C6 3.61 -2.57 2.33; H7 2.58 -2.78 1.98; O8 4.43 -2.34 1.16; C9 3.58 -1.28 3.17; H10 4.10 -0.49 2.61; H11 4.16 -1.42 4.11; N12 2.24 -0.78 3.48; C13 2.36 0.54 4.11; H14 2.99 0.49 5.03; H15 2.84 1.24 3.40; H16 1.37 0.92 4.37; C17 1.52 -1.70 4.36; H18 0.52 -1.28 4.59; H19 2.06 -1.86 5.32; H20 1.38 -2.67 3.87; Cl21 -0.94 0.65 3.05; Al(s) 0.04 0.24 -1.91; Al(s) 1.12 -2.13 -0.69; Cu(s) 2.00 0.21 -0.22; Al(s) 0.81 2.40 -0.05; Al(s) -2.03 -1.40 -0.03; Cu(s) 5.18 -3.78 -0.25; Al(s) 3.97 -1.20 -0.13"}}, "run_times": ["a search for a fragment's poses with the learned potential PET-MAD (93 atoms): 719 s on 16 vCPUs (AMD EPYC).", "a search for a step's saddles with the learned potential PET-MAD (93 atoms): 3,209 s on 16 vCPUs (Intel Xeon).", "rev-vdW-DF2 search for a saddle and its ends in our DFT code, with the learned potential PET-MAD choosing the steps, 2 runs (93 atoms): 525 to 1,503 s each on 16 vCPUs (AMD EPYC, Intel Xeon).", "rev-vdW-DF2 relaxation of a slab in our DFT code (72 atoms): 53 s on 16 vCPUs (Intel Xeon).", "rev-vdW-DF2 single point on a slab in our DFT code, with a search for lower electronic states, 3 runs (72 to 93 atoms): 18 to 295 s each on 16 vCPUs (AMD EPYC, Intel Xeon).", "r²SCAN+rVV10 single point on a slab in our DFT code, with a search for lower electronic states, 2 runs (72 to 93 atoms): 215 to 322 s each on 16 vCPUs (Intel Xeon).", "optB88-vdW single point on a slab in our DFT code, with a search for lower electronic states, 2 runs (72 to 93 atoms): 32 to 66 s each on 16 vCPUs (Intel Xeon).", "RPBE single point on a slab in our DFT code, with a search for lower electronic states, 2 runs (72 to 93 atoms): 27 to 42 s each on 16 vCPUs (AMD EPYC).", "searches for saddles and their ends with a learned potential, and not DFT (93 atoms): 34 s on one shared H100.", "rev-vdW-DF2 force constants of an adsorbate by finite differences in our DFT code, 4 runs (93 atoms): 476 to 1,427 s each on 16 vCPUs (AMD EPYC, Intel Xeon)."]}